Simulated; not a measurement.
{"formula": "Ca2RhB", "space_group": "R3m", "property": "optical response and colour of a metal", "method": {"name": "r²SCAN+rVV10", "program": "dft", "known_error": "In our tests on 21 metals, its reflectance near 633 nm missed the measured one by 4 percentage points in the median, but by 19 to 28 in copper, TiN and AuAl₂, and in an earlier test by 38 in VN."}, "notes": ["The spectrum is that of independent particles, without local fields or spin–orbit coupling. The free electrons' damping isn't calculated, but taken as 0.1 eV. The transitions between bands are smeared by 0.1 eV, and their lifetimes, which would smooth peaks and dips, are left out.", "A reflectance is a flat surface's at normal incidence, and the colour is that of its mirror reflection in daylight. They and ε are means over polarisations. The film is free-standing and has that mean ε, and the sunlight is AM1.5G. The sphere is far smaller than the wavelength, and a value for a range is a mean over photon energy. The dip is the lowest clear local minimum from 390 to 750 nm, and its place is only rough.", "Local fields would change ε most for light polarised perpendicular to its layers.", "The lowest plasmon is taken as the first energy at which ε₁ rises through zero with an ε₂ under 2, or under 5 if that zero is sharp. The strongest peak of energy loss can lie far higher. Over 8 eV ε₁ often grazes zero, so the plasmon can be many eV wide, and another zero could have counted. Its energy hasn't been tested against measurement."], "values": {"unscreened_plasma_energy_of_free_electrons_eV": 4.41, "least_unscreened_plasma_energy_over_polarisations_eV": 2.49, "polarisation_of_plasmon_and_onset": "across c", "lowest_plasmon_eV": 8.8, "interband_onset_eV": null, "reflectance_percent": {"450 nm": 42, "550 nm": 57, "633 nm": 52, "650 nm": 50}, "permittivity_at_633_nm": {"ε1": -2.2, "ε2": 13}, "dip_in_reflectance": {"wavelength_nm": 660, "reflectance_percent": 50}, "interband_ε2": {"0.5 eV": 68, "0.75 eV": 16, "1 eV": 7.4, "1.25 eV": 4.9, "1.5 eV": 7.4, "2 eV": 13, "3 eV": 6.5, "5 eV": 2.9}, "plasmonic_quality_−ε1/ε2_at_633_nm": 0.16, "colour_CIELAB": {"L*": 80, "a*": -11, "b*": 9, "C*": 14}, "sunlight_absorbed_by_an_opaque_piece_percent": 39, "daylight_through_a_10_nm_film_percent": 36, "width_of_hyperbolic_range_eV": 0.17, "absorption_of_a_small_sphere_in_water_um2_per_um3": {"400 to 700 nm": 30, "700 to 1350 nm": 8.3}, "mean_interband_ε2_from_800_to_2500_nm": 14}, "structure": {"cell": {"a": 3.674, "c": 22.962}, "sites": [["Ca", "3a", 0, 0, 0], ["Ca", "3a", 0, 0, 0.1805], ["Rh", "3a", 0, 0, 0.4234], ["B", "3a", 0, 0, 0.757]], "relaxed_in": "r²SCAN+rVV10", "starting_structure": "a calculated one from the Alexandria database"}, "ground_state": {"method": "r²SCAN+rVV10", "program": "dft", "energy_above_hull_meV_per_atom": 69, "magnetic_order": "none"}, "notes_on_the_results": {"notes": ["The free electrons' plasma energy is 4.41 eV (5.1 across c and 2.5 along c). The plasmon is given for light polarised across c, where the crystal conducts best. With the transitions between bands, the lowest plasmon lies at 8.80 eV, where that polarisation's ε₁ rises through zero and ε₂, with the free electrons' part, is 1.2. By axis, the lowest plasmons are: none under 8 eV across c and 7.30 eV (a zero at 1.16 eV is too damped) along c.", "Up to 8 eV, the mean ε₂ of the transitions between bands has local peaks of 13 at 2.0 eV, 6.5 at 3.0 eV and 4.2 at 5.5 eV. For light polarised across c, the ε₂ of the transitions between bands is already over 1 at 0.3 eV, the lowest energy that is looked at, so no onset is given. A clear window, in which it stays under 1 just above the plasmon, is looked for only where the plasmon lies under 5 eV.", "At 633 nm, by axis, ε is −5.0 + 14i across c and 3.4 + 13i along c. Depending on the polarisation, it reflects 56% across c and 42% along c, a contrast of 14 points.", "Between 0.5 and 5 eV, a small sphere of it in water absorbs with its most prominent peak at 4.72 eV, where its cross-section for each volume is 115 μm² per μm³ and ε is −2.3 + 2.9i for the polarisation that absorbs most. The sphere's plasmon needs ε₁ near −3.5 and a small ε₂.", "From 1.33 eV to 1.50 eV the crystal is hyperbolic: ε₁ is negative for one polarisation and positive for another, and in both larger in size than ε₂. The loss matters least at 1.44 eV, where ε is −11 + 7.1i across c and 7.3 + 5.2i along c. Its lower end is set by the positive ε₁, and just beyond it ε is 4.0 + 4.1i along c. Its upper end is set by the negative ε₁, and just beyond it ε is −8.5 + 8.8i across c."]}, "run_times": {"this_property": ["r²SCAN+rVV10 single point with independent-particle optics (4 atoms, 722 k-points, 361-point k-mesh for the optics, 62 bands, k·p interpolation between the k-points): 42 s on 4 vCPUs (Intel Xeon)."]}}